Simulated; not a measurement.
{"formula": "Rb2LaBiTe4", "space_group": "P2/m", "property": "effective masses", "method": {"name": "r²SCAN+rVV10 without spin–orbit coupling or phonons, as the bare bands' conductivity masses, averaged over each edge's carriers at 300 K", "program": "The DFT code and BoltzTraP2 26.3.1", "known_error": "Without spin–orbit coupling, masses in compounds of Tl, Pb, Bi, Po or At can be far off, and in our tests on two lead chalcogenides were about four times the measured ones or more."}, "notes": ["A carrier's mass is the harmonic mean over directions.", "The distance to the next band is the least at one k-point, among the states within 0.1 eV of the edge.", "Spin–orbit coupling on its heavy atoms can change the masses markedly.", "Coordinates of k are in the reciprocal axes of the conventional cell.", "The remaining notes are on the crystal's structure and ground state.", "Without spin–orbit coupling, the gap in r²SCAN+rVV10 of a compound of Pb, Bi or Po can be far wider than the real one, as it is in PbTe and Bi₂Te₃.", "With spin–orbit coupling a gap in r²SCAN+rVV10 is usually too narrow, so it needn't be nearer the real one than the gap without."], "values": {"electron_mass_mₑ": 0.3, "electron_masses_by_direction_mₑ": {"along b": 0.16, "at 6° from the normal to the bc plane": 0.43, "at 6° from c": 0.86}, "electron_density_of_states_mass_mₑ": 0.52, "effective_density_of_conduction_states_at_300_K_per_cm3": 9.4e+18, "conduction_bottom_at": "zone-boundary point k = (0, 0, 0.5)", "distance_to_the_next_conduction_band_eV": 0.62, "hole_mass_mₑ": 0.88, "hole_masses_by_direction_mₑ": {"along b": 0.41, "at 4° from the normal to the bc plane": 1.6, "at 4° from c": 3.4}, "hole_density_of_states_mass_mₑ": 1.2, "effective_density_of_valence_states_at_300_K_per_cm3": 3.3e+19, "valence_top_at": "Γ", "distance_to_the_next_valence_band_eV": 0.02}, "structure": {"cell": {"a": 8.052, "b": 4.64, "c": 8.858, "beta": 107.61}, "sites": [["Rb", "1a", 0, 0, 0], ["Rb", "1e", 0.5, 0.5, 0], ["La", "1f", 0, 0.5, 0.5], ["Bi", "1g", 0.5, 0, 0.5], ["Te", "2m", 0.242, 0, 0.7092], ["Te", "2n", 0.2703, 0.5, 0.2935]], "relaxed_in": "r²SCAN+rVV10", "starting_structure": "a calculated one from the Alexandria database"}, "ground_state": {"method": "r²SCAN+rVV10", "program": "dft", "energy_above_hull_meV_per_atom": 11, "magnetic_order": "none"}, "run_times": {"this_property": ["r²SCAN+rVV10 single point with band energies, 6 runs (8 atoms, 32 k-points): from 5 s (bands at 52 k-points) to 26 s (bands at 320 k-points) on 16 vCPUs, summing to 97 s.", "BoltzTraP2, band interpolation and Boltzmann transport (8 atoms, 5 bands, 803 irreducible k-points): 26 s on 4 vCPUs (AMD EPYC).", "Together these used 28 vCPU-minutes."]}}